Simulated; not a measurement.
{"formula": "CuCd2(PO4)2", "space_group": "P-1", "property": "dielectric response", "method": {"name": "r²SCAN finite displacements for the vibrations and the Born charges, by forces and Berry phases, and HSE06 perturbation theory for the electronic permittivity, at 0 K, in its magnetic order", "program": "dft", "known_error": "In our tests of this method on magnetic insulators in which HSE06 gave a value, most of them with a U, the electronic permittivity was typically 5% from the measured one (12 crystals, whose mean errors reached 10%), and the static one typically 7% (15, many measured at room temperature, whose mean errors reached 21%)."}, "notes": ["Perturbation theory here doesn't take r²SCAN with spin, so the electronic permittivity is HSE06's, on the same structure.", "The indices and the reflectance, at normal incidence, hold well below the gap and above the vibrations, and the polarisability is by Clausius and Mossotti's relation. A single permittivity is a mean over directions, and the single index and the reflectance follow from the mean electronic permittivity. The principal indices are listed lowest first, and the birefringence is their spread.", "Tensors have x along a and y in the plane of a and b, and a Born tensor is that of the atom at its site's listed position, with a row for each direction of the field. An element's sites are numbered in the structure's order.", "The listed frequencies are harmonic, at Γ and transverse, with each degenerate set given once. Stability away from Γ wasn't calculated.", "The remaining notes are on the crystal's structure and ground state.", "r²SCAN can choose the wrong magnetic order, or give one to a crystal that really has none."], "caution": "The crystal's structure or ground state is in some doubt; see the notes after the results.", "structure": {"cell": {"a": 4.784, "b": 5.618, "c": 6.752, "alpha": 74.44, "beta": 86.59, "gamma": 70.13}, "sites": [["Cu", "1a", 0, 0, 0], ["Cd", "2i", 0.2964, 0.2813, 0.3096], ["P", "2i", 0.3726, 0.3171, 0.787], ["O", "2i", 0.204, 0.6028, 0.6767], ["O", "2i", 0.2301, 0.2236, 0.9929], ["O", "2i", 0.3091, 0.6941, 0.1621], ["O", "2i", 0.3801, 0.1333, 0.6519]], "relaxed_in": "r²SCAN", "starting_structure": "a measured one from the Crystallography Open Database"}, "values": {"static_permittivity": 7.13, "electronic_permittivity": 2.99, "ionic_permittivity": 4.13, "refractive_index": 1.73, "principal_refractive_indices": [1.676, 1.741, 1.773], "birefringence": 0.097, "reflectance_below_the_gap": 0.072, "electronic_polarisability_Å3_per_formula_unit": 15.7, "static_permittivity_tensor": [[7.68, 0.12, 0.57], [0.12, 6.71, 0.58], [0.57, 0.58, 6.99]], "electronic_permittivity_tensor": [[3.08, -0.01, 0.08], [-0.01, 3.0, -0.12], [0.08, -0.12, 2.9]], "born_charges_e": [{"site": "Cu", "mean": 1.9, "tensor": [[2.5, 0.07, 0.29], [0.01, 1.91, -0.51], [0.15, -0.58, 1.28]]}, {"site": "Cd", "mean": 2.5, "tensor": [[2.34, -0.03, 0.14], [-0.16, 2.56, 0.03], [0.17, -0.04, 2.61]]}, {"site": "P", "mean": 3.48, "tensor": [[3.78, -0.01, -0.35], [0.1, 3.23, -0.17], [0.15, 0.31, 3.43]]}, {"site": "O1", "mean": -1.73, "tensor": [[-1.88, 0.37, -0.11], [0.34, -1.96, 0.4], [-0.15, 0.32, -1.33]]}, {"site": "O2", "mean": -1.7, "tensor": [[-1.79, -0.38, 0.67], [-0.3, -1.27, 0.03], [0.39, 0.02, -2.03]]}, {"site": "O3", "mean": -1.72, "tensor": [[-2.56, 0.06, -0.36], [0.05, -1.42, 0.38], [-0.42, 0.29, -1.2]]}, {"site": "O4", "mean": -1.79, "tensor": [[-1.14, -0.04, -0.13], [-0.04, -2.09, -0.42], [-0.22, -0.61, -2.13]]}], "infrared_active_frequencies_cm-1": [114, 125, 150, 170, 213, 248, 252, 329, 379, 384, 514, 543, 610, 618, 938, 968, 990, 1067], "permittivity_that_each_adds": [0.24, 0.73, 0.41, 0.69, 0.33, 0.31, 0.09, 0.34, 0.06, 0.02, 0.05, 0.1, 0.07, 0.15, 0.01, 0.21, 0.18, 0.13], "other_optical_frequencies_cm-1": [78, 83, 119, 156, 168, 214, 236, 286, 380, 389, 481, 546, 593, 626, 943, 957, 1041, 1062], "highest_polar_longitudinal_frequency_cm-1": 1141}, "ground_state": {"method": "r²SCAN", "program": "dft", "energy_above_hull_meV_per_atom": 0, "magnetic_order": "antiferromagnetic"}, "notes_on_the_results": {"notes": ["Of the 4.13 that the ions add to the mean permittivity, 0.73 comes from the vibration at 125 cm⁻¹ (kinetic energy 50% O, 29% Cd and 17% Cu), 0.69 from that at 170 cm⁻¹ (40% O, 33% Cd, 17% Cu and 10% P) and 0.41 from that at 150 cm⁻¹ (37% Cd, 34% Cu and 21% O). The lowest vibration that adds 0.1 or more is at 114 cm⁻¹ (49% Cu, 25% Cd and 22% O), and adds 0.24. The polar vibrations' mean frequency, weighted by what each adds and taken over inverse squares, is 181 cm⁻¹.", "The lowest optical vibration's kinetic energy is 71% Cd and 23% O, and the highest one's 58% O and 42% P.", "The structure's symmetry forbids piezoelectricity.", "For comparison, the crystal was relaxed again and calculated wholly in PBEsol, with a U of 7 eV on Cu. Its volume there is 0.1% smaller. Its gap on the k-mesh is then 1.95 eV. That gives a mean electronic permittivity of 3.54 and a static one of 7.97, with the lowest vibration at 75 cm⁻¹. That relaxation, and any run in PBEsol with phonons or Berry phases, count in this record's times, but not in its values.", "The remaining notes are on the crystal's structure and ground state.", "Without a U, the gap in r²SCAN of a compound with moments on an open d shell can be several times too narrow."]}, "run_times": {"this_property": ["r²SCAN finite-difference Γ-point phonons with their ground state (26 atoms, 56 k-points, spin-polarised): 9.8 min on 16 vCPUs (AMD EPYC).", "r²SCAN single point with Berry-phase polarisation, 40 runs (26 atoms, 72 k-points, spin-polarised): 22 to 59 s each on 16 vCPUs (AMD EPYC), summing to 24 min.", "HSE06 single point (26 atoms, 16 k-points, spin-polarised): 48 s on 16 vCPUs (AMD EPYC).", "HSE06 DFPT permittivity and Born charges with their ground state (26 atoms, 16 k-points, further k-points of its own for the field's response, spin-polarised): 5.3 min on 32 vCPUs (AMD EPYC).", "PBEsol+U single point, 3 runs (26 atoms, spin-polarised): from 7 s (30 k-points) to 26 s (140 k-points) on 16 vCPUs (AMD EPYC), summing to 41 s.", "PBEsol+U search for the lowest filling of the orbitals (26 atoms, 12 k-points, spin-polarised, light settings): 12 s on 4 vCPUs (AMD EPYC).", "PBEsol+U relaxation (26 atoms, 30 k-points, spin-polarised, 7 steps): 16 s on 16 vCPUs (AMD EPYC).", "PBEsol+U single point with band energies, 3 runs (26 atoms, 140 k-points, spin-polarised): from 29 s (bands at 30 k-points) to 41 s (bands at 77 k-points) on 16 vCPUs (AMD EPYC), summing to 1.8 min.", "PBEsol+U DFPT Γ-point phonons, permittivity and Born charges with their ground state (26 atoms, 56 k-points, further k-points of its own for the field's response, spin-polarised): 3.1 min on 16 vCPUs (AMD EPYC).", "Together these used 14 vCPU-hours."]}}